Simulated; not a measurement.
{"material": "amorphous SiO₂/largely crystalline HfO₂ with an oxide layer of 50% Bi and 50% Rb", "family": "dipole layers between amorphous silica and largely crystalline hafnia", "design": {"dopant": "Rb", "codopant": "Bi", "share": 50}, "added_cations_1e14_per_cm2": {"Bi": 3.63, "Rb": 3.63}, "method": "Learned potentials made this structure. NEP89 quenched the two films, and PET-MAD relaxed them, and then, with every mass set to 25 u, melted the middle of the stack at 5000 K, held it at 3200 K for 4.5 ps, cooled it to 1400 K in 9 ps and then to 100 K, and relaxed it. r²SCAN at 500 eV (PAW, Γ point, dipole correction) then relaxed it for up to 12 steps, towards 0.12 eV/Å. Atoms tagged 0 stayed where the potentials put them, and those tagged 2 moved as one body. The undoped stacks' and crystalline oxides' values were calculated beforehand in the DFT code, with the same PAW files. A threshold shift is the vacuum step of a blank, which is the same stack with a layer of HfO₂, less this stack's.", "check_against_measurements": "This method missed its check: for six elements, differences between mean shifts were 0.32 V off, where 0.25 was allowed and predicting no change gives 0.44. That supports a large change's direction, and not its size. The other quantities are unchecked. No measured shift was compared for Bi. No measured shift was compared for Rb.", "limits": "There is no silicon channel, gate metal or fixed charge, and the layer was put at the interface by hand. The potentials have no explicit long-range electrostatics. PET-MAD's energies favour large dipoles more than r²SCAN's do, so it probably exaggerates differences between layers. The slab's free faces can set its gap. The melt's height is fixed by an assumed volume for each oxide, which the added thickness mostly repeats.", "note": "This is one small glass. Its step scatters from glass to glass by 0.6 to 1.2 V, depending on the layer, so only the mean of many is a prediction. A state's shares are as the DFT code divides it among the atoms, and another division would give other shares.", "zero_of_the_shifts": "The blank only adds HfO₂ to HfO₂, which should shift nothing, yet its vacuum step lies 0.26 ± 0.05 V from that of the stack with no layer, for an unknown cause. So the zero of these shifts is unsure by about that much, and those from the blank were mostly more negative than the measured ones.", "threshold_shift_of_all_cells_V": {"mean": -1.422, "standard_error": 0.084, "cells": 125, "mean_from_the_stack_with_no_layer": -1.171}, "r2SCAN": {"vacuum_step_hafnia_less_silica_eV": -1.436, "slab_gap_eV": 3.319, "highest_filled_state_shares": {"Si": 0.06, "O": 0.93, "Hf": 0.0, "Rb": 0.01, "Bi": 0.0}, "lowest_empty_state_shares": {"Si": 0.02, "O": 0.47, "Hf": 0.05, "Rb": 0.04, "Bi": 0.42}, "threshold_shift_V": -0.169, "largest_force_left_eV_per_angstrom": 0.089, "dopants": {"Bi": {"effective_coordination_number": 3.32, "oxygen_bond_angstrom": 2.133, "share_of_its_oxygens_on_Si": 0.36, "share_of_its_oxygens_on_Hf": 0.64}, "Rb": {"effective_coordination_number": 5.46, "oxygen_bond_angstrom": 2.973, "share_of_its_oxygens_on_Si": 0.62, "share_of_its_oxygens_on_Hf": 0.38}}, "Si_O_Si_bridges": 45, "oxygens_on_one_Si": 6, "O_O_bonds": 0}, "structure_from_the_learned_potentials": {"cell_angstrom": [10.5, 10.5, 30.0], "elements": "Si Si O O Si O O Si O Si Si Si O O O O Si Si O O O O Si O O O O O Si O Si O O O O O Si O Si O Si O O O O O O O O O Si O Si Si Si Si O Si O O O O O Si Si O O O O O O Si O Hf O Hf O O O O O O O O O Hf O Hf Hf O O O O O O Hf Hf O Hf Hf O O O O O O Hf Hf O Hf Hf Hf O O Hf O Hf O O Hf O Hf O O Hf Hf O Hf O O O O O O Hf O O O O Hf O Hf O O Rb O Bi O Bi Rb Rb O Rb O O O O Bi O Bi", "tags": "0110000100011010001011010101101001010110101110000001011100011110110101012221211111212112122112121111211222211121222122222222121122211122112211111111111111111111", "positions_angstrom": [[4.136, 7.156, 6.592], [7.014, 9.359, 12.55], [7.796, 2.655, 11.728], [8.192, 3.64, 8.911], [0.783, 10.255, 6.244], [3.46, 0.611, 9.276], [5.888, 6.121, 8.811], [4.446, 6.184, 11.825], [10.328, 5.417, 8.189], [1.398, 2.364, 6.738], [1.23, 7.497, 6.163], [6.922, 6.629, 13.791], [7.652, 8.794, 11.174], [1.045, 3.868, 6.314], [3.736, 2.412, 10.909], [9.166, 0.664, 9.109], [3.33, 0.616, 7.669], [4.938, 7.411, 9.208], [5.618, 6.454, 12.857], [4.761, 0.127, 7.13], [6.962, 2.451, 14.354], [8.278, 5.737, 13.457], [5.347, 4.935, 7.789], [3.111, 0.134, 12.018], [4.253, 4.158, 8.698], [6.402, 6.074, 15.195], [7.31, 9.97, 7.345], [1.203, 6.633, 10.266], [9.276, 8.533, 10.864], [4.71, 5.647, 6.473], [8.574, 3.477, 10.513], [0.608, 2.029, 8.119], [0.932, 1.259, 5.609], [1.317, 1.164, 10.486], [3.703, 7.352, 8.151], [2.238, 4.358, 10.554], [5.804, 9.42, 7.414], [4.774, 4.742, 11.178], [9.364, 5.828, 12.233], [8.168, 1.87, 6.964], [0.014, 1.513, 9.567], [9.794, 10.191, 6.841], [7.66, 0.259, 13.029], [5.407, 9.483, 12.465], [2.892, 6.108, 12.382], [0.265, 6.257, 5.72], [1.03, 7.616, 7.793], [5.348, 8.243, 6.346], [2.071, 10.156, 7.263], [5.714, 8.797, 8.917], [7.937, 3.423, 7.337], [10.021, 2.766, 10.472], [8.584, 0.428, 7.588], [2.902, 1.024, 10.69], [3.777, 3.883, 10.239], [1.657, 5.611, 11.413], [6.418, 3.913, 7.16], [10.377, 4.962, 6.627], [2.784, 7.264, 5.736], [4.416, 7.344, 10.712], [10.176, 9.767, 11.136], [8.717, 5.023, 10.998], [9.471, 1.991, 13.877], [0.256, 6.779, 8.958], [4.097, 10.078, 13.235], [9.626, 7.389, 12.039], [2.973, 2.084, 7.039], [9.472, 7.654, 9.468], [0.846, 8.879, 5.393], [4.52, 2.155, 18.893], [8.918, 4.305, 6.382], [8.004, 1.869, 13.218], [3.61, 0.383, 24.543], [10.23, 7.381, 23.079], [6.096, 2.131, 22.779], [8.947, 5.816, 20.469], [6.094, 5.63, 22.786], [4.773, 7.325, 20.981], [1.704, 7.544, 16.644], [9.803, 3.898, 20.854], [4.702, 5.654, 18.959], [2.516, 0.14, 16.608], [0.844, 9.129, 22.787], [2.107, 3.848, 20.58], [0.842, 5.632, 22.792], [1.208, 7.319, 18.6], [7.32, 8.224, 13.753], [2.317, 2.132, 24.171], [5.964, 0.554, 19.119], [8.858, 3.88, 24.548], [8.819, 2.136, 22.584], [6.935, 7.145, 17.563], [10.016, 0.456, 20.957], [3.572, 2.138, 22.587], [7.863, 0.011, 19.602], [10.229, 3.881, 23.076], [3.155, 2.054, 20.429], [2.285, 7.352, 20.414], [0.728, 3.905, 18.877], [8.818, 2.009, 20.389], [6.094, 9.13, 22.784], [7.21, 5.218, 19.664], [2.288, 0.204, 20.336], [3.57, 9.129, 22.59], [3.608, 3.88, 24.546], [8.816, 5.63, 22.591], [2.316, 5.63, 24.176], [3.545, 9.082, 20.408], [1.711, 2.084, 18.842], [9.185, 9.15, 20.409], [2.316, 9.129, 24.174], [1.359, 0.17, 18.245], [8.858, 0.384, 24.538], [8.857, 7.381, 24.549], [7.565, 9.129, 24.172], [10.149, 7.392, 21.005], [10.233, 0.381, 23.071], [6.417, 3.88, 24.597], [3.567, 5.63, 22.589], [7.567, 2.132, 24.168], [3.607, 7.38, 24.544], [4.982, 0.382, 23.073], [6.419, 0.383, 24.597], [1.167, 3.879, 24.603], [3.271, 5.558, 20.447], [7.565, 5.63, 24.174], [10.081, 5.821, 18.813], [5.762, 3.843, 19.199], [1.17, 0.382, 24.597], [1.167, 7.383, 24.607], [6.417, 7.381, 24.6], [0.659, 3.699, 16.826], [4.785, 0.4, 20.892], [2.602, 8.947, 18.568], [4.979, 3.88, 23.072], [8.819, 9.127, 22.589], [6.912, 2.328, 19.928], [2.108, 5.456, 18.647], [0.845, 2.133, 22.784], [4.98, 7.379, 23.073], [10.363, 0.605, 16.936], [6.085, 7.187, 19.353], [7.764, 7.654, 20.307], [4.665, 3.898, 20.942], [8.223, 9.357, 16.451], [6.255, 3.973, 17.221], [3.423, 8.825, 16.305], [10.451, 9.028, 18.821], [9.547, 2.41, 16.395], [0.497, 9.486, 13.635], [3.249, 5.157, 16.185], [4.503, 0.794, 14.203], [1.396, 2.579, 13.102], [5.25, 9.081, 19.077], [3.259, 8.986, 14.088], [9.474, 2.692, 18.664], [6.192, 0.71, 17.094], [5.374, 2.052, 15.669], [0.408, 5.208, 12.413], [7.672, 5.429, 16.71]]}, "structure_after_r2SCAN": {"cell_angstrom": [10.5, 10.5, 30.0], "elements": "Si Si O O Si O O Si O Si Si Si O O O O Si Si O O O O Si O O O O O Si O Si O O O O O Si O Si O Si O O O O O O O O O Si O Si Si Si Si O Si O O O O O Si Si O O O O O O Si O Hf O Hf O O O O O O O O O Hf O Hf Hf O O O O O O Hf Hf O Hf Hf O O O O O O Hf Hf O Hf Hf Hf O O Hf O Hf O O Hf O Hf O O Hf Hf O Hf O O O O O O Hf O O O O Hf O Hf O O Rb O Bi O Bi Rb Rb O Rb O O O O Bi O Bi", "tags": "0110000100011010001011010101101001010110101110000001011100011110110101012221211111212112122112121111211222211121222122222222121122211122112211111111111111111111", "positions_angstrom": [[4.136, 7.156, 6.592], [7.138, 9.575, 12.39], [7.755, 2.779, 11.63], [8.192, 3.64, 8.911], [0.783, 10.255, 6.244], [3.46, 0.611, 9.276], [5.888, 6.121, 8.811], [4.44, 6.25, 11.809], [10.328, 5.417, 8.189], [1.398, 2.364, 6.738], [1.23, 7.497, 6.163], [6.943, 6.844, 13.683], [7.802, 9.025, 11.031], [1.045, 3.868, 6.314], [3.822, 2.45, 10.884], [9.166, 0.664, 9.109], [3.33, 0.616, 7.669], [4.938, 7.411, 9.208], [5.648, 6.589, 12.766], [4.761, 0.127, 7.13], [7.06, 2.649, 14.233], [8.279, 5.895, 13.4], [5.347, 4.935, 7.789], [3.146, 0.237, 12.006], [4.253, 4.158, 8.698], [6.408, 6.419, 15.116], [7.31, 9.97, 7.345], [1.208, 6.63, 10.262], [9.386, 8.62, 10.77], [4.71, 5.647, 6.473], [8.617, 3.558, 10.474], [0.608, 2.029, 8.119], [0.932, 1.259, 5.609], [1.36, 1.306, 10.506], [3.703, 7.352, 8.151], [2.263, 4.372, 10.605], [5.804, 9.42, 7.414], [4.781, 4.804, 11.184], [9.391, 5.935, 12.196], [8.168, 1.87, 6.964], [0.024, 1.516, 9.582], [9.794, 10.191, 6.841], [7.819, 0.428, 12.958], [5.548, 9.751, 12.211], [2.9, 6.151, 12.404], [0.265, 6.257, 5.72], [1.03, 7.616, 7.793], [5.348, 8.243, 6.346], [2.071, 10.156, 7.263], [5.714, 8.797, 8.917], [7.937, 3.423, 7.337], [10.026, 2.796, 10.448], [8.584, 0.428, 7.588], [2.928, 1.103, 10.668], [3.8, 3.923, 10.246], [1.665, 5.634, 11.43], [6.418, 3.913, 7.16], [10.377, 4.962, 6.627], [2.784, 7.264, 5.736], [4.358, 7.39, 10.688], [10.397, 9.784, 10.968], [8.8, 5.107, 10.95], [9.561, 2.285, 13.691], [0.256, 6.779, 8.958], [4.278, 10.246, 13.1], [9.658, 7.495, 11.983], [2.973, 2.084, 7.039], [9.481, 7.67, 9.426], [0.846, 8.879, 5.393], [4.674, 2.715, 18.548], [8.918, 4.305, 6.382], [8.077, 2.061, 13.102], [3.743, 0.964, 24.186], [10.363, 7.962, 22.722], [6.229, 2.713, 22.422], [9.094, 6.386, 20.12], [6.226, 6.212, 22.429], [4.914, 7.892, 20.627], [1.835, 8.123, 16.36], [9.937, 4.473, 20.508], [4.874, 6.218, 18.598], [2.749, 0.667, 16.299], [0.977, 9.71, 22.43], [2.242, 4.417, 20.207], [0.975, 6.213, 22.435], [1.313, 7.875, 18.31], [7.371, 8.418, 13.567], [2.45, 2.713, 23.814], [6.111, 1.114, 18.828], [8.991, 4.461, 24.19], [8.952, 2.718, 22.226], [7.17, 7.766, 17.255], [10.157, 1.021, 20.606], [3.705, 2.719, 22.23], [8.008, 0.583, 19.262], [10.362, 4.462, 22.719], [3.296, 2.631, 20.07], [2.427, 7.905, 20.084], [0.888, 4.459, 18.481], [8.964, 2.58, 20.054], [6.227, 9.711, 22.427], [7.391, 5.782, 19.236], [2.432, 0.788, 19.979], [3.703, 9.71, 22.233], [3.741, 4.462, 24.188], [8.949, 6.211, 22.234], [2.449, 6.211, 23.819], [3.683, 9.648, 20.074], [1.89, 2.656, 18.442], [9.317, 9.724, 20.052], [2.448, 9.711, 23.817], [1.51, 0.738, 17.877], [8.991, 0.965, 24.18], [8.99, 7.962, 24.192], [7.698, 9.71, 23.815], [10.306, 7.963, 20.623], [10.366, 0.962, 22.713], [6.55, 4.461, 24.24], [3.7, 6.211, 22.232], [7.7, 2.713, 23.81], [3.74, 7.961, 24.187], [5.115, 0.963, 22.716], [6.552, 0.964, 24.24], [1.3, 4.46, 24.246], [3.424, 6.121, 20.08], [7.698, 6.211, 23.817], [10.215, 6.377, 18.45], [5.912, 4.391, 18.863], [1.302, 0.963, 24.24], [1.3, 7.964, 24.25], [6.55, 7.963, 24.242], [0.762, 4.242, 16.431], [4.916, 0.972, 20.556], [2.713, 9.506, 18.269], [5.112, 4.462, 22.715], [8.952, 9.708, 22.232], [7.054, 2.893, 19.635], [2.256, 6.028, 18.278], [0.978, 2.714, 22.427], [5.112, 7.96, 22.716], [10.551, 1.172, 16.536], [6.24, 7.762, 18.998], [7.896, 8.206, 20.008], [4.796, 4.472, 20.594], [8.335, 9.946, 16.004], [6.482, 4.353, 16.934], [3.65, 9.298, 16.151], [10.578, 9.615, 18.466], [9.62, 2.936, 16.063], [0.788, 9.458, 13.474], [3.191, 5.752, 15.64], [4.693, 0.949, 14.077], [1.649, 2.625, 13.329], [5.375, 9.644, 18.751], [3.552, 9.082, 13.95], [9.643, 3.227, 18.329], [6.28, 1.166, 16.816], [5.388, 2.435, 15.445], [0.418, 5.3, 12.449], [7.841, 5.927, 16.542]]}, "run_times": ["melt and quench of 2 cells with the learned potential PET-MAD, 64 runs (160 atoms): 1,852 to 6,949 s each on 4 vCPUs (AMD EPYC, Intel Xeon).", "r²SCAN relaxation, 125 runs (160 atoms): 99 to 931 s each on 16 vCPUs (AMD EPYC, Intel Xeon).", "HSE06 single point, 3 runs (160 atoms): 389 to 431 s each on 16 vCPUs (AMD EPYC)."]}